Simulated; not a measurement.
{"formula": "Ca2Cu2US5", "space_group": "C2/m", "property": "orbital make-up of the electronic states", "method": {"name": "r²SCAN, with Löwdin's projections of the states", "program": "our DFT code", "known_error": "In our tests on 61 crystals, our DFT code and VASP agreed within 0.05 eV on a centre and 1 point on a share nine times in ten, but another choice of orbitals often changes a share by 10 to 60% of itself, and typically moves a centre by 0.1 eV, or by 0.3 for an early metal's d and 0.7 for a metal's p."}, "notes": ["Our DFT code projects the states on free atoms' orbitals, made orthogonal by Löwdin's method, and our own script averages over energy, so counts and shares are approximate.", "The remaining notes are on the crystal's structure and ground state.", "A partly filled 5f shell has several states in r²SCAN, and a calculation can end in one that is up to 0.1 eV per atom above the lowest, with another gap and another ranking of the magnetic orders.", "The ground state's moments on uranium are the spins alone, without the orbital moments that spin–orbit coupling brings. The real moments on uranium, and their order, may be quite different, or they may vanish.", "r²SCAN puts the filled 5f levels of uranium too high and the empty ones too low, so the real gap may be much wider than r²SCAN's.", "The ground state's two gaps alone don't show whether spin–orbit coupling has inverted the bands.", "With spin–orbit coupling a gap in r²SCAN is usually too narrow, unless the bands are inverted, so it needn't be nearer the real one than the gap without.", "r²SCAN can choose the wrong magnetic order, or give one to a crystal that really has none."], "caution": "The crystal's structure or ground state is in some doubt; see the notes after the results.", "structure": {"cell": {"a": 12.501, "b": 3.86, "c": 9.376, "beta": 114.19}, "sites": [["Ca", "4i", 0.16, 0, 0.6933], ["Cu", "4i", 0.4333, 0, 0.6972], ["U", "2a", 0, 0, 0], ["S", "2d", 0, 0.5, 0.5], ["S", "4i", 0.1668, 0, 0.2956], ["S", "4i", 0.3857, 0, 0.0898]], "relaxed_in": "r²SCAN", "starting_structure": "a calculated one, made by putting other elements into a structure from the Materials Project or the Crystallography Open Database and relaxing it with the learned potential PET-OMat"}, "values": {"filled_shells": null, "shares_of_the_band_edges_percent": null}, "ground_state": {"method": "r²SCAN", "program": "our DFT code", "energy_above_hull_meV_per_atom": 26, "magnetic_order": "ferromagnetic", "kind_of_order_is_decided_in_this_method": false}, "notes_on_the_results": {"notes": ["A run for this analysis departs from the ground state's: the gap between the same k-points is 0.48 eV in place of 0.68. So one of the two isn't converged, or they are in different states. For that reason its figures, which follow, don't count as the crystal's values. Filled states per atom, of the shells that this analysis covers, with their centre, and in brackets their mean energies around the 10% and the 90% mark: Cu 3d, 9.7 electrons at −2.64 eV (−4.43 to −1.33); U 6d, 2.5 electrons at −5.52 eV (−13.64 to −1.83); U 5f, 2.9 electrons at −1.05 eV (−3.45 to −0.32); S 3p, 4.9 electrons at −3.76 eV (−5.42 to −1.54). Energies are from the valence-band top, and states are counted down to −12 eV, or −17 for U 6d and S 3p. A shell may have gaps between its marks, and a little weight in a distant band can pull either one far out. The d shell of U is wide enough to take in part of its neighbours' states, so its count can be too high. In reality the 5f states of U are much changed by spin–orbit coupling and by correlation, which are left out, so their figures are only a rough guide.", "A run for this analysis departs from the ground state's: the gap between the same k-points is 0.48 eV in place of 0.68. So one of the two isn't converged, or they are in different states. For that reason its figures, which follow, don't count as the crystal's values. States within 0.3 eV of the valence-band top: 78% U 5f, 11% S 3p, 6% U 6d, 2% Cu 3d and 2% Ca 3d. The highest filled state itself is 85% U 5f, 12% S 3p, 1% Ca 3d and 1% Cu 3d. The d shell of U is wide enough to take in part of its neighbours' states, so its share can be too high. States within 0.3 eV of the conduction-band bottom: 73% U 5f, 14% S 3p, 3% Cu 3d, 3% Ca 3d, 3% U 6d and 4% in other orbitals. The lowest empty state itself is 59% U 6d, 17% Ca 3d, 10% S 3p, 5% Cu 3d and 9% in other orbitals. The analysis covers only Ca 3d, Cu 3d, U 6d, U 5f and S 3p, so any other shell, such as the s of Ca, Cu and U, counts among the other orbitals, however large its part. The other spin's edge lies 0.42 eV below the top and 0.38 eV above the bottom. The top and the bottom have the same spin. In reality the 5f states of U are much changed by spin–orbit coupling and by correlation, which are left out, so their figures are only a rough guide.", "The remaining notes are on the crystal's structure and ground state.", "The magnetic order is undecided, since the lowest states are too close to rank with confidence.", "The gap depends on the order: in r²SCAN and on the same k-points, another state, with opposed spins and no net moment, has a gap that is 0.09 eV wider."]}, "run_times": {"this_property": ["Our DFT code, r²SCAN single point with density of states, 2 runs (10 atoms, 8×8×8 k-mesh, 16×16×16 k-mesh for the density of states, spin-polarised): 7.5 to 9.2 min each on 16 vCPUs (Intel Xeon).", "Our DFT code, r²SCAN single point with density of states, 2 runs (10 atoms, 12×12×12 k-mesh, 16×16×16 k-mesh for the density of states, spin-polarised): 8.7 to 15 min each on 32 vCPUs (Intel Xeon).", "Together these used 17 vCPU-hours.", "Of these, the runs added for the analysis of the shells (methods run: r²SCAN) used 10 vCPU-hours.", "Of these, the runs added for the analysis of the band edges (methods run: r²SCAN) used 7.1 vCPU-hours.", "A calculation may also rest on runs that weren't added for it."]}}